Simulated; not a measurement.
{"reaction": "Ni(PF3)3 → Ni(PF3)2 + PF3", "what": "Loss of PF3 from tris(trifluorophosphine)nickel as a neutral molecule, in the gas", "ligands": {"PF3": "trifluorophosphine"}, "about": "Each species is calculated as one uncharged molecule in vacuum, in its lowest form found, whatever its form in a real solid, liquid or vapour. Molecules are chosen to fill series, and some have never been made.", "series": ["Loss of PF3 from M(PF3)3 as a neutral molecule, in the gas", "Loss of L from NiL3 as a neutral molecule, in the gas", "Loss of PF3 from Ni(PF3)ₙ as a neutral molecule, in the gas"], "method": {"program": "The DFT code, in Gaussian basis sets, with all electrons and scalar relativity (X2C).", "structures": "Shapes, conformers and spins were searched with the learned potential OrbMol-v2. The lowest few of each spin were then relaxed in PBE0-D3(BJ), which also gave the harmonic vibrations. That used x2c-TZVPPall on C and H, and the energies' basis on other atoms.", "energies": "Single points on those structures, each with a search for lower electronic states, in x2c-TZVPPall (quadruple zeta from K on) with added diffuse functions, and with no counterpoise correction. Open shells are unrestricted, and so is a singlet where that lowers it. Each species has the spin that is lowest in ωB97M-V, which is the main method. ωB97M(2) is a double hybrid.", "CCSD(T)": "On restricted Hartree–Fock orbitals, in x2c-TZVPPall, plus MP2's change on going to x2c-QZVPPall with added diffuse functions. Hf to Hg instead have cc-pwCVTZ-PP and cc-pwCVQZ-PP, with core potentials. The valence is correlated, with any shells just under it, and the rest is frozen. It isn't extrapolated to a complete basis.", "thermal_terms": "An ideal gas at 1 bar, of rigid rotors with PBE0-D3(BJ)'s unscaled harmonic vibrations. The entropy of modes under about 100 cm⁻¹ is damped by Grimme's formula. Only one conformer counts, so entropies and free energies of floppy molecules are rough. All the methods share these terms, and the spin–orbit shift.", "charges_and_bond_orders": "Intrinsic charges and spin populations come from the DFT code's own form of intrinsic atomic orbitals, and bond orders are Wiberg–Mayer indices in similar orbitals.", "spin_orbit_coupling": "Only degenerate radicals' first-order lowering is counted, from their PBE0 orbitals, or for a free atom from the DFT code's built-in PBE atom."}, "check_against_measurements": "On 25 measured binding enthalpies of neutral ligands (mostly CO on transition metals, and amines and ethers on group 13), ωB97M-V is off by a mean of 13 kJ/mol (12%), and misses the marks that were set beforehand. Its changes between like molecules are 52% off, and 23 of the 27 clear ones have the right sign. The other methods' mean errors are PBE0-D3(BJ) 14% (a miss), r²SCAN-D4 17% (a miss), ωB97M(2) 27% (a miss), CCSD(T) 9.9% on 18. CCSD(T)'s leaves out 2 cases with a free Cu atom or opposed spins, withheld by a rule made after this check showed that such values can be far off.", "check_of_the_search": "Of 139 random reactions that were searched again, with 2.5 times the effort and other random starts, 0 of 263 species and 2 of 32 saddles came out over 4 kJ/mol lower. The largest fall in a barrier was 41 kJ/mol (13%). The reaction enthalpies moved by a mean of 0.1 kJ/mol (0.04%). That leaves out 1 whose repeat hadn't ended.", "products_less_reactants": {"enthalpy_at_298_K_kJ_per_mol": {"ωB97M-V": 139.3, "PBE0-D3(BJ)": 152.1, "r²SCAN-D4": 168.8, "ωB97M(2)": 167.5, "CCSD(T)": 153.6}, "agreement": "The 5 values agree on its sign. They span 29 kJ/mol, or 21% of ωB97M-V's.", "its_parts_kJ_per_mol": {"ωB97M-V electronic energy": 145.9, "spin–orbit shift": 0.0, "PBE0-D3(BJ) zero-point energy": -5.3, "heating to 298 K": -1.2}, "PBE0-D3(BJ)_entropy_at_298_K_J_per_mol_K": 167, "ωB97M-V_Gibbs_energy_at_1_bar_kJ_per_mol": {"298 K": 89, "500 K": 53, "700 K": 17}, "D3(BJ)_dispersion's_part_of_PBE0's_value_kJ_per_mol": 14.1}, "the_broken_bond_in_PBE0-D3(BJ)": {"ligand": "PF3", "distances_Å": {"Ni–P": 2.073}, "bond_order": 0.59, "relaxed_force_constant_N_per_m": 193, "ligand's_intrinsic_charge_e": -0.01, "ligand's_Bader_charge_e": -0.01, "electronic_energy_to_part_the_unrelaxed_fragments_kJ_per_mol": 173, "their_relaxation_afterwards_kJ_per_mol": {"the rest": -14, "the ligand": -1}}, "ceilings_on_the_rate": {"method": "A rough ceiling, as no path was searched: the equilibrium constant, times the rate at which the two products would rejoin if every collision of hard spheres 5 Å across did so, and at most kT/h. A barrier to rejoining, a change of spin or the need to line up makes the real rate lower, perhaps by powers of ten. It's the forward rate alone, in the high-pressure limit, so a small molecule at a reactor's pressure can be far slower, and a surface far faster. The rates aren't checked against measurements, and an error of 10 kJ/mol changes one 8-fold at 300 °C. The methods share their entropies, whose error can be tenfold too, and isn't in the spread.", "200 °C": {"log10_of_the_rate_per_s": {"ωB97M-V": 3.3, "PBE0-D3(BJ)": 1.9, "r²SCAN-D4": 0.0, "ωB97M(2)": 0.2, "CCSD(T)": 1.7}, "spread_across_methods_in_powers_of_ten": 3.3, "in_ωB97M-V": {"set_by": "the products' parting", "ΔH_kJ_per_mol": 137, "log10_of_the_prefactor_of_exp(−ΔH/RT)_per_s": 18.4}}, "300 °C": {"log10_of_the_rate_per_s": {"ωB97M-V": 6.0, "PBE0-D3(BJ)": 4.9, "r²SCAN-D4": 3.3, "ωB97M(2)": 3.5, "CCSD(T)": 4.7}, "spread_across_methods_in_powers_of_ten": 2.7, "in_ωB97M-V": {"set_by": "the products' parting", "ΔH_kJ_per_mol": 135, "log10_of_the_prefactor_of_exp(−ΔH/RT)_per_s": 18.4}}, "400 °C": {"log10_of_the_rate_per_s": {"ωB97M-V": 7.9, "PBE0-D3(BJ)": 6.9, "r²SCAN-D4": 5.6, "ωB97M(2)": 5.7, "CCSD(T)": 6.8}, "spread_across_methods_in_powers_of_ten": 2.3, "in_ωB97M-V": {"set_by": "the products' parting", "ΔH_kJ_per_mol": 134, "log10_of_the_prefactor_of_exp(−ΔH/RT)_per_s": 18.3}}}, "species": [{"species": "Ni(PF3)3", "name": "tris(trifluorophosphine)nickel", "formula": "F9NiP3", "spin": "singlet", "starts_relaxed": {"by the learned potential": 16, "by DFT, until clearly higher": 3}, "in_PBE0-D3(BJ)": {"bonds_to_the_centre": [{"ligand": "PF3", "count": 3, "distances_Å": {"Ni–P": 2.073}, "bond_order": 0.59, "relaxed_force_constant_N_per_m": 193, "ligand's_intrinsic_charge_e": -0.01}], "angles_degrees": {"P–Ni–P": [117, 121, 122]}, "centre's_charge_e": {"intrinsic": 0.04, "Bader": 0.02}, "dipole_moment_D": 0.1, "highest_filled_level_eV": -7.69, "orbital_gap_eV": 4.84, "zero_point_energy_kJ_per_mol": 82.3, "entropy_at_298_K_J_per_mol_K": 546, "strongest_harmonic_infrared_bands_[cm⁻¹,km/mol]": [[375, 22], [504, 432], [858, 914], [888, 988], [896, 389]], "atoms_Å": "Ni 0.000 0.000 0.000; F 2.996 0.220 1.015; P 1.507 -0.017 1.424; F 1.398 1.061 2.546; F 1.758 -1.267 2.327; F -2.149 -2.074 -0.952; P -1.716 -1.138 0.221; F -1.887 -2.180 1.373; F -3.057 -0.371 0.439; F -1.078 2.092 -2.082; P 0.135 1.191 -1.689; F 1.244 2.281 -1.859; F 0.352 0.456 -3.048"}}, {"species": "Ni(PF3)2", "name": "bis(trifluorophosphine)nickel", "formula": "F6NiP2", "spin": "singlet", "starts_relaxed": {"by the learned potential": 16, "by DFT, until clearly higher": 3}, "in_PBE0-D3(BJ)": {"bonds_to_the_centre": [{"ligand": "PF3", "count": 2, "distances_Å": {"Ni–P": 2.036}, "bond_order": 0.75, "relaxed_force_constant_N_per_m": 209, "ligand's_intrinsic_charge_e": 0.01}], "angles_degrees": {"P–Ni–P": [132]}, "centre's_charge_e": {"intrinsic": -0.03, "Bader": 0.06}, "dipole_moment_D": 1.82, "highest_filled_level_eV": -6.92, "orbital_gap_eV": 4.81, "zero_point_energy_kJ_per_mol": 54.5, "entropy_at_298_K_J_per_mol_K": 440, "strongest_harmonic_infrared_bands_[cm⁻¹,km/mol]": [[500, 300], [850, 969], [869, 171], [886, 265], [927, 155]], "atoms_Å": "Ni 0.000 0.000 0.000; F 1.304 -1.323 -2.432; P 1.062 0.054 -1.736; F 0.717 0.873 -3.028; F 2.552 0.506 -1.607; F 1.724 -0.708 2.422; P 0.332 -0.967 1.760; F -0.529 -0.871 3.068; F 0.405 -2.526 1.682"}}, {"species": "PF3", "name": "phosphorus trifluoride", "formula": "F3P", "smiles": "FP(F)F", "spin": "singlet"}], "run_times": ["search over shapes, conformers and spins, with the learned potential OrbMol-v2, 3 runs (4 to 13 atoms): 13 to 39 s each on 4 vCPUs (AMD EPYC).", "PBE0-D3(BJ) relaxations and vibrations, in the DFT code, 2 runs (9 to 13 atoms): 565 to 825 s each on 8 vCPUs (AMD EPYC, Intel Xeon).", "single points in four functionals, with PBE0's charges and bond orders, in the DFT code, 2 runs (9 to 13 atoms): 133 to 209 s each on 8 vCPUs (AMD EPYC, Intel Xeon).", "PBE0-D3(BJ) relaxations and vibrations, in the DFT code (4 atoms): 23 s on 4 vCPUs (AMD EPYC).", "single points in four functionals, with PBE0's charges and bond orders, in the DFT code (4 atoms): 13 s on 4 vCPUs (AMD EPYC).", "CCSD(T) in a triple-zeta basis, and MP2 in a quadruple-zeta one, in the DFT code (13 atoms): 34 s on one H200.", "CCSD(T) in a triple-zeta basis, and MP2 in a quadruple-zeta one, in the DFT code (9 atoms): 326 s on 16 vCPUs (AMD EPYC).", "CCSD(T) in a triple-zeta basis, and MP2 in a quadruple-zeta one, in the DFT code (4 atoms): 8 s on 4 vCPUs (AMD EPYC).", "PBE0-D3(BJ) single points of the two unrelaxed fragments, in the DFT code (9 atoms): 52 s on 4 vCPUs (AMD EPYC)."]}